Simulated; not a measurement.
{"formula": "Ba3ZnSi3", "space_group": "Imm2", "property": "relaxed structure and formation energy", "method": {"name": "r²SCAN", "program": "dft", "known_error": "On alloys and other crystals with few anions or none in our tests, it missed measured formation enthalpies by 0.05 eV per atom and volumes by 1.5% on average. Its competing phases and elements may have used one too. Put on one zero, their energies agreed within 0.13 meV per atom in nine of ten, but about one magnetic run in fifty ended in another state."}, "notes": ["A learned potential took the relaxation's first steps, and DFT finished it. No distortion of lower symmetry was looked for, except any that an order of spins or orbitals brings, so the crystal may be unstable against one.", "The hull is built from a list of measured and predicted phases of these elements, in the same method. Most of those were relaxed by a learned potential and then loosely by DFT, which in a few left the potential's cell as it was.", "The states at the Fermi level are averaged over about 0.1 eV.", "A label such as Ba1 counts that element's sites, in the structure's order.", "The formation energy is relative to bcc Ba, hcp Zn and diamond Si.", "Our list of phases has no other structure of this formula, so none was compared."], "structure": {"cell": {"a": 4.231, "b": 5.012, "c": 19.593}, "sites": [["Ba", "2a", 0, 0, 0], ["Ba", "2a", 0, 0, 0.3655], ["Ba", "2b", 0, 0.5, 0.6774], ["Zn", "2b", 0, 0.5, 0.2446], ["Si", "2a", 0, 0, 0.5496], ["Si", "2a", 0, 0, 0.8094], ["Si", "2b", 0, 0.5, 0.1184]], "relaxed_in": "r²SCAN", "before_relaxation": {"source": "a calculated one from the Alexandria database", "space_group": "Imm2", "cell": {"a": 4.249, "b": 5.015, "c": 19.744}, "sites": [["Ba", "2a", 0, 0, 0], ["Ba", "2a", 0, 0, 0.3653], ["Ba", "2b", 0, 0.5, 0.6775], ["Zn", "2b", 0, 0.5, 0.245], ["Si", "2a", 0, 0, 0.5492], ["Si", "2a", 0, 0, 0.8103], ["Si", "2b", 0, 0.5, 0.1182]]}}, "values": {"formation_energy_eV_per_atom": -0.492, "energy_above_hull_meV_per_atom": 12, "cohesive_energy_eV_per_atom": 3.58, "band_gap_eV": 0.0, "states_at_fermi_level_per_eV_per_atom": 0.21, "unenhanced_sommerfeld_coefficient_mJ_per_K2_per_mol_of_atoms": 0.49, "density_g_per_cm3": 4.49, "volume_Å3_per_atom": 29.67, "magnetic_order": "none", "dimensions_of_bonding": 3, "is_polar": true, "nearest_neighbours_Å": {"Zn–Si": 2.47, "Si–Si": 2.51, "Ba–Si": 3.41, "Ba–Zn": 3.45}, "neighbours": {"Ba1": "7 Si (2 at 3.41, 4 at 3.42 and 1 at 3.73 Å) and 8 Ba (2 at 4.07, 4 at 4.21 and 2 at 4.23 Å)", "Ba2": "2 Zn at 3.45 Å, 5 Si (4 at 3.46 and 1 at 3.61 Å) and 8 Ba (4 at 4.21, 2 at 4.23 and 2 at 4.25 Å)", "Ba3": "8 Si (4 at 3.48, 2 at 3.54 and 2 at 3.60 Å), 4 Zn at 3.53 Å and 6 Ba (2 at 4.07, 2 at 4.23 and 2 at 4.25 Å)", "Zn": "3 Si at 2.47 Å and 6 Ba (2 at 3.45 and 4 at 3.53 Å)", "Si1": "2 Si at 2.51 Å (115° apart) and 7 Ba (4 at 3.42, 2 at 3.54 and 1 at 3.61 Å)", "Si2": "2 Zn at 2.47 Å (118° apart) and 7 Ba (4 at 3.46, 2 at 3.60 and 1 at 3.73 Å)", "Si3": "1 Zn at 2.47 Å, 2 Si at 2.51 Å and 6 Ba (2 at 3.41 and 4 at 3.48 Å)"}, "lowest_mixture_of_other_formulas": [{"formula": "BaSi", "space_group": "Cmcm", "share_of_atoms": 0.571, "formation_energy_eV_per_atom": -0.531, "structure_is_from": "the Materials Project"}, {"formula": "BaZnSi", "space_group": "P6_3/mmc", "share_of_atoms": 0.429, "formation_energy_eV_per_atom": -0.468, "structure_is_from": "the Materials Project"}], "energy_above_that_mixture_meV_per_atom": 12}, "notes_on_the_results": {"notes": ["The relaxed crystal is itself among the listed phases, one from Alexandria.", "No moments survive from a start with parallel spins.", "It has no gap, as the valence and conduction bands overlap, by at least 0.63 eV."]}, "run_times": {"relaxation_and_ground_state": ["The learned potential PET-MAD, first guess at the structure, which DFT may not use (7 atoms): 11 s on 4 vCPUs (Intel Xeon).", "r²SCAN single point, 4 runs (7 atoms): from 12 s (160 k-points, light settings) to 28 s (480 k-points) on 4 vCPUs (AMD EPYC), summing to 79 s.", "r²SCAN relaxation (7 atoms, 240 k-points, 5 steps): 11 s on 16 vCPUs (AMD EPYC).", "r²SCAN single point with band energies, 2 runs (7 atoms, 200 k-points): 18 s (bands at 186 k-points) and 24 s (bands at 599 k-points) on 16 vCPUs (AMD EPYC).", "r²SCAN single point with band energies, 2 runs (7 atoms, 200 k-points): 14 s (bands at 11 k-points) and 18 s (bands at 12 k-points) on 4 vCPUs (AMD EPYC).", "Together these used 22 vCPU-minutes."]}}